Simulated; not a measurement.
{"material": "amorphous Zn₀.₉Ge₀.₁O₁.₁ on GaN", "family": "amorphous insulators on GaN and silicon carbide", "design": {"channel": "GaN", "host": "Zn", "guest": "Ge", "share": 0.1, "nitrogen": 0}, "what": "one periodic stack of amorphous Zn₀.₉Ge₀.₁O₁.₁ and GaN(0001), with two interfaces", "formula": "Ga120Zn62Ge7H18N120O85", "method": "Quenched from the melt with the learned potential PET-MAD, and partly relaxed in r²SCAN with the channel's inner planes held. The barriers use this stack's line-up, HSE06 edges for the channel, and dielectric-dependent PBE0 edges for the vibrating glass. The channel is two mirrored halves, whose backs are capped with hydrogen and face each other across a gap.", "check_against_measurements": {"summary": "Barriers for holes were compared with 18 photoemission values from three groups, mostly of simple oxides on GaN. A change of insulator within one group's values was 0.63 eV off, against 1.03 eV for predicting no change, but among the metal oxides alone it was hardly better than predicting no change. Barriers for electrons failed the same check (1.6 eV off, no better than no change), and oxynitrides, the interface's own dipole and the other properties are unchecked.", "properties": {"barrier for holes": {"bar": "missed, with an error in a change of 0.63 eV, where 0.5 was allowed and predicting no change gives 1.03", "least_change_taken_as_resolved": "0.65 eV"}}, "failed": {"barrier for electrons": "an error in a change of 1.63 eV, against a bar of 0.50 and 1.60 for predicting no change"}}, "known_limit": "Against 12 measured cases on GaN and SiC, ten of this method's conduction edges were within about 0.8 eV, as often high as low. MgO's was about 3 eV too low, and that of an oxide of Al and Ti 1.5 eV too high. So a change in the barrier for electrons between insulators was no better than predicting none.", "caveats": ["By our own rule, a cell is partly crystallised if its cations' strongest Bragg peak is over half a perfect crystal's. Glassy ones have 0.15 to 0.4 of it, and some lie between.", "The hybrid's gaps of these glasses can miss those of real films by about 2 eV either way. Silica's is 9.9 eV against a measured 8.9 (Afanas'ev and Stesmans, 2000), and MgO's barriers on GaN are 2.3 eV for holes and 0.1 for electrons, against a measured 1.2 and 2.8 (Supardan and colleagues, 2019)."], "against_photoemission": "This very pair wasn't compared. In the check's ZnO on GaN, the barrier for holes is 0.71 eV below one group's measured value. This design may miss by another amount.", "quench_ps": 15.3, "partly_crystallised": false, "strongest_bragg_peak_of_the_cations": 0.299, "barriers_ev": {"electrons": -0.264, "holes": 0.511}, "r2scan_gap_at_one_k_point_ev": 1.782, "largest_force_left_ev_angstrom": 0.144, "structure_from_learned_potential": {"lattice_angstrom": [[9.567, 5.524, 0.0], [-9.567, 5.524, 0.0], [0.0, 0.0, 48.918]], "sites_fractional": [["Ga", 0.004, 0.4975, 0.5742], ["Ga", 0.1699, 0.8341, 0.5737], ["Ga", 0.0002, 0.9982, 0.5745], ["Ga", 0.1677, 0.3298, 0.5732], ["Ga", 0.3353, 0.6656, 0.5739], ["Ga", 0.3324, 0.1608, 0.5718], ["Ga", 0.4994, 0.4972, 0.5732], ["Ga", 0.6702, 0.8345, 0.5746], ["Ga", 0.501, 0.0014, 0.5711], ["Ga", 0.6674, 0.3304, 0.5723], ["Ga", 0.8348, 0.6629, 0.5746], ["Ga", 0.8299, 0.1652, 0.5726], ["N", 0.1684, 0.666, 0.561], ["N", 0.3333, 0.9965, 0.559], ["N", 0.1664, 0.163, 0.5602], ["N", 0.3338, 0.4984, 0.5604], ["N", 0.5027, 0.8329, 0.5608], ["N", 0.4999, 0.3312, 0.5602], ["N", 0.6683, 0.6656, 0.5614], ["N", 0.8345, 0.9997, 0.5608], ["N", 0.6666, 0.166, 0.5588], ["N", 0.8361, 0.4981, 0.561], ["N", 0.0, 0.8306, 0.5613], ["N", 0.0005, 0.3302, 0.5604], ["Ga", 0.1669, 0.6666, 0.5209], ["Ga", 0.3329, 0.9992, 0.5197], ["Ga", 0.1661, 0.166, 0.5204], ["Ga", 0.3333, 0.4998, 0.5206], ["Ga", 0.5005, 0.8328, 0.5207], ["Ga", 0.5, 0.3332, 0.5203], ["Ga", 0.6672, 0.6668, 0.521], ["Ga", 0.8336, 0.9998, 0.5208], ["Ga", 0.6669, 0.1668, 0.5196], ["Ga", 0.8342, 0.5002, 0.5208], ["Ga", 1.0, 0.833, 0.521], ["Ga", 0.0002, 0.3332, 0.5206], ["N", 0.0, 0.5, 0.5074], ["N", 0.1667, 0.8333, 0.5074], ["N", 0.0, 0.0, 0.5074], ["N", 0.1667, 0.3333, 0.5074], ["N", 0.3333, 0.6667, 0.5074], ["N", 0.3333, 0.1667, 0.5074], ["N", 0.5, 0.5, 0.5074], ["N", 0.6667, 0.8333, 0.5074], ["N", 0.5, 0.0, 0.5074], ["N", 0.6667, 0.3333, 0.5074], ["N", 0.8333, 0.6667, 0.5074], ["N", 0.8333, 0.1667, 0.5074], ["Ga", 0.0, 0.5, 0.4674], ["Ga", 0.1667, 0.8333, 0.4674], ["Ga", 0.0, 0.0, 0.4674], ["Ga", 0.1667, 0.3333, 0.4674], ["Ga", 0.3333, 0.6667, 0.4674], ["Ga", 0.3333, 0.1667, 0.4674], ["Ga", 0.5, 0.5, 0.4674], ["Ga", 0.6667, 0.8333, 0.4674], ["Ga", 0.5, 0.0, 0.4674], ["Ga", 0.6667, 0.3333, 0.4674], ["Ga", 0.8333, 0.6667, 0.4674], ["Ga", 0.8333, 0.1667, 0.4674], ["N", 0.1667, 0.6667, 0.4543], ["N", 0.3333, 1.0, 0.4543], ["N", 0.1667, 0.1667, 0.4543], ["N", 0.3333, 0.5, 0.4543], ["N", 0.5, 0.8333, 0.4543], ["N", 0.5, 0.3333, 0.4543], ["N", 0.6667, 0.6667, 0.4543], ["N", 0.8333, 1.0, 0.4543], ["N", 0.6667, 0.1667, 0.4543], ["N", 0.8333, 0.5, 0.4543], ["N", 0.0, 0.8333, 0.4543], ["N", 1.0, 0.3333, 0.4543], ["Ga", 0.1667, 0.6667, 0.4143], ["Ga", 0.3333, 1.0, 0.4143], ["Ga", 0.1667, 0.1667, 0.4143], ["Ga", 0.3333, 0.5, 0.4143], ["Ga", 0.5, 0.8333, 0.4143], ["Ga", 0.5, 0.3333, 0.4143], ["Ga", 0.6667, 0.6667, 0.4143], ["Ga", 0.8333, 1.0, 0.4143], ["Ga", 0.6667, 0.1667, 0.4143], ["Ga", 0.8333, 0.5, 0.4143], ["Ga", 0.0, 0.8333, 0.4143], ["Ga", 1.0, 0.3333, 0.4143], ["N", 0.0, 0.5, 0.4012], ["N", 0.1667, 0.8333, 0.4012], ["N", 0.0, 0.0, 0.4012], ["N", 0.1667, 0.3333, 0.4012], ["N", 0.3333, 0.6667, 0.4012], ["N", 0.3333, 0.1667, 0.4012], ["N", 0.5, 0.5, 0.4012], ["N", 0.6667, 0.8333, 0.4012], ["N", 0.5, 0.0, 0.4012], ["N", 0.6667, 0.3333, 0.4012], ["N", 0.8333, 0.6667, 0.4012], ["N", 0.8333, 0.1667, 0.4012], ["Ga", 0.0, 0.5, 0.3612], ["Ga", 0.1667, 0.8333, 0.3612], ["Ga", 0.0, 0.0, 0.3612], ["Ga", 0.1667, 0.3333, 0.3612], ["Ga", 0.3333, 0.6667, 0.3612], ["Ga", 0.3333, 0.1667, 0.3612], ["Ga", 0.5, 0.5, 0.3612], ["Ga", 0.6667, 0.8333, 0.3612], ["Ga", 0.5, 0.0, 0.3612], ["Ga", 0.6667, 0.3333, 0.3612], ["Ga", 0.8333, 0.6667, 0.3612], ["Ga", 0.8333, 0.1667, 0.3612], ["N", 0.1667, 0.6667, 0.3481], ["N", 0.3333, 1.0, 0.3481], ["N", 0.1667, 0.1667, 0.3481], ["N", 0.3333, 0.5, 0.3481], ["N", 0.5, 0.8333, 0.3481], ["N", 0.5, 0.3333, 0.3481], ["N", 0.6667, 0.6667, 0.3481], ["N", 0.8333, 1.0, 0.3481], ["N", 0.6667, 0.1667, 0.3481], ["N", 0.8333, 0.5, 0.3481], ["N", 0.0, 0.8333, 0.3481], ["N", 1.0, 0.3333, 0.3481], ["H", 0.3333, 1.0, 0.3273], ["H", 0.1667, 0.1667, 0.3273], ["H", 0.3333, 0.5, 0.3273], ["H", 0.5, 0.8333, 0.3273], ["H", 0.6667, 0.6667, 0.3273], ["H", 0.6667, 0.1667, 0.3273], ["H", 0.8333, 0.5, 0.3273], ["H", 0.0, 0.8333, 0.3273], ["H", 1.0, 0.3333, 0.3273], ["Ga", 0.9988, 0.5012, 0.0033], ["Ga", 0.1653, 0.8337, 0.0014], ["Ga", 0.9987, 0.0001, 0.9987], ["Ga", 0.1672, 0.3361, 0.9991], ["Ga", 0.3311, 0.6644, 0.0005], ["Ga", 0.3326, 0.1682, 0.9997], ["Ga", 0.4994, 0.4974, 0.0011], ["Ga", 0.6661, 0.8337, 0.0012], ["Ga", 0.4983, 0.9968, 0.999], ["Ga", 0.6678, 0.3349, 0.9999], ["Ga", 0.8349, 0.67, 0.9996], ["Ga", 0.833, 0.1689, 0.9991], ["N", 0.168, 0.6672, 0.0141], ["N", 0.3351, 0.0026, 0.0128], ["N", 0.166, 0.169, 0.0121], ["N", 0.3326, 0.4992, 0.0133], ["N", 0.4964, 0.8314, 0.0131], ["N", 0.5003, 0.3317, 0.0134], ["N", 0.6662, 0.6661, 0.0132], ["N", 0.8334, 0.0025, 0.0127], ["N", 0.6648, 0.1655, 0.0124], ["N", 0.8314, 0.5015, 0.0135], ["N", 0.9988, 0.8356, 0.0135], ["N", 0.0003, 0.3323, 0.0132], ["Ga", 0.1675, 0.6672, 0.0537], ["Ga", 0.3343, 0.0008, 0.0528], ["Ga", 0.1665, 0.1669, 0.0525], ["Ga", 0.333, 0.4997, 0.0531], ["Ga", 0.4994, 0.8333, 0.0531], ["Ga", 0.5001, 0.3328, 0.0531], ["Ga", 0.667, 0.6666, 0.0531], ["Ga", 0.834, 0.0008, 0.0527], ["Ga", 0.6665, 0.1663, 0.0525], ["Ga", 0.8324, 0.5004, 0.0533], ["Ga", 0.9995, 0.8338, 0.053], ["Ga", 0.0001, 0.3322, 0.0531], ["N", 0.0, 0.5, 0.0662], ["N", 0.1667, 0.8333, 0.0662], ["N", 0.0, 0.0, 0.0662], ["N", 0.1667, 0.3333, 0.0662], ["N", 0.3333, 0.6667, 0.0662], ["N", 0.3333, 0.1667, 0.0662], ["N", 0.5, 0.5, 0.0662], ["N", 0.6667, 0.8333, 0.0662], ["N", 0.5, 0.0, 0.0662], ["N", 0.6667, 0.3333, 0.0662], ["N", 0.8333, 0.6667, 0.0662], ["N", 0.8333, 0.1667, 0.0662], ["Ga", 0.0, 0.5, 0.1062], ["Ga", 0.1667, 0.8333, 0.1062], ["Ga", 0.0, 0.0, 0.1062], ["Ga", 0.1667, 0.3333, 0.1062], ["Ga", 0.3333, 0.6667, 0.1062], ["Ga", 0.3333, 0.1667, 0.1062], ["Ga", 0.5, 0.5, 0.1062], ["Ga", 0.6667, 0.8333, 0.1062], ["Ga", 0.5, 0.0, 0.1062], ["Ga", 0.6667, 0.3333, 0.1062], ["Ga", 0.8333, 0.6667, 0.1062], ["Ga", 0.8333, 0.1667, 0.1062], ["N", 0.1667, 0.6667, 0.1193], ["N", 0.3333, 1.0, 0.1193], ["N", 0.1667, 0.1667, 0.1193], ["N", 0.3333, 0.5, 0.1193], ["N", 0.5, 0.8333, 0.1193], ["N", 0.5, 0.3333, 0.1193], ["N", 0.6667, 0.6667, 0.1193], ["N", 0.8333, 1.0, 0.1193], ["N", 0.6667, 0.1667, 0.1193], ["N", 0.8333, 0.5, 0.1193], ["N", 0.0, 0.8333, 0.1193], ["N", 1.0, 0.3333, 0.1193], ["Ga", 0.1667, 0.6667, 0.1593], ["Ga", 0.3333, 1.0, 0.1593], ["Ga", 0.1667, 0.1667, 0.1593], ["Ga", 0.3333, 0.5, 0.1593], ["Ga", 0.5, 0.8333, 0.1593], ["Ga", 0.5, 0.3333, 0.1593], ["Ga", 0.6667, 0.6667, 0.1593], ["Ga", 0.8333, 1.0, 0.1593], ["Ga", 0.6667, 0.1667, 0.1593], ["Ga", 0.8333, 0.5, 0.1593], ["Ga", 0.0, 0.8333, 0.1593], ["Ga", 1.0, 0.3333, 0.1593], ["N", 0.0, 0.5, 0.1724], ["N", 0.1667, 0.8333, 0.1724], ["N", 0.0, 0.0, 0.1724], ["N", 0.1667, 0.3333, 0.1724], ["N", 0.3333, 0.6667, 0.1724], ["N", 0.3333, 0.1667, 0.1724], ["N", 0.5, 0.5, 0.1724], ["N", 0.6667, 0.8333, 0.1724], ["N", 0.5, 0.0, 0.1724], ["N", 0.6667, 0.3333, 0.1724], ["N", 0.8333, 0.6667, 0.1724], ["N", 0.8333, 0.1667, 0.1724], ["Ga", 0.0, 0.5, 0.2124], ["Ga", 0.1667, 0.8333, 0.2124], ["Ga", 0.0, 0.0, 0.2124], ["Ga", 0.1667, 0.3333, 0.2124], ["Ga", 0.3333, 0.6667, 0.2124], ["Ga", 0.3333, 0.1667, 0.2124], ["Ga", 0.5, 0.5, 0.2124], ["Ga", 0.6667, 0.8333, 0.2124], ["Ga", 0.5, 0.0, 0.2124], ["Ga", 0.6667, 0.3333, 0.2124], ["Ga", 0.8333, 0.6667, 0.2124], ["Ga", 0.8333, 0.1667, 0.2124], ["N", 0.1667, 0.6667, 0.2255], ["N", 0.3333, 1.0, 0.2255], ["N", 0.1667, 0.1667, 0.2255], ["N", 0.3333, 0.5, 0.2255], ["N", 0.5, 0.8333, 0.2255], ["N", 0.5, 0.3333, 0.2255], ["N", 0.6667, 0.6667, 0.2255], ["N", 0.8333, 1.0, 0.2255], ["N", 0.6667, 0.1667, 0.2255], ["N", 0.8333, 0.5, 0.2255], ["N", 0.0, 0.8333, 0.2255], ["N", 1.0, 0.3333, 0.2255], ["H", 0.3333, 1.0, 0.2463], ["H", 0.1667, 0.1667, 0.2463], ["H", 0.3333, 0.5, 0.2463], ["H", 0.5, 0.8333, 0.2463], ["H", 0.6667, 0.6667, 0.2463], ["H", 0.6667, 0.1667, 0.2463], ["H", 0.8333, 0.5, 0.2463], ["H", 0.0, 0.8333, 0.2463], ["H", 1.0, 0.3333, 0.2463], ["Zn", 0.2919, 0.6177, 0.6971], ["Zn", 0.8884, 0.1634, 0.6895], ["O", 0.5, 0.99, 0.9601], ["O", 0.1242, 0.1475, 0.9106], ["O", 0.1249, 0.5941, 0.718], ["O", 0.0003, 0.5007, 0.9656], ["Zn", 0.335, 0.7857, 0.8102], ["O", 0.6905, 0.638, 0.7201], ["O", 0.1856, 0.4213, 0.7609], ["Ge", 0.1402, 0.5046, 0.9461], ["O", 0.2477, 0.3337, 0.8485], ["O", 0.1727, 0.3593, 0.9595], ["O", 0.0321, 0.7952, 0.7134], ["O", 0.9318, 0.7616, 0.9091], ["Zn", 0.81, 0.8266, 0.9385], ["O", 0.504, 0.018, 0.6093], ["Zn", 0.9893, 0.1744, 0.938], ["Zn", 0.9943, 0.3155, 0.6276], ["O", 0.0608, 0.4251, 0.8249], ["O", 0.9347, 0.6658, 0.7644], ["Zn", 0.5285, 0.662, 0.7287], ["Zn", 0.6792, 0.0018, 0.9445], ["O", 0.1483, 0.7467, 0.8145], ["Zn", 0.494, 0.2834, 0.7825], ["O", 0.3369, 0.1789, 0.9612], ["O", 0.832, 0.5343, 0.813], ["O", 0.2459, 0.5843, 0.868], ["O", 0.2327, 0.1035, 0.7073], ["Zn", 0.7082, 0.2005, 0.749], ["Zn", 0.0095, 0.578, 0.8313], ["Zn", 0.5229, 0.6008, 0.8056], ["O", 0.0004, 0.9957, 0.6122], ["O", 0.2289, 0.526, 0.661], ["Zn", 0.1274, 0.7516, 0.7503], ["Zn", 0.7257, 0.7879, 0.8498], ["O", 0.2151, 0.0171, 0.6546], ["Zn", 0.5851, 0.3263, 0.8899], ["Zn", 0.2045, 0.9345, 0.8051], ["O", 0.1677, 0.8348, 0.9647], ["O", 0.0728, 0.2776, 0.711], ["Zn", 0.6887, 0.8573, 0.7801], ["Zn", 0.3456, 0.3401, 0.9405], ["O", 0.019, 0.9127, 0.8077], ["Zn", 0.4663, 0.1027, 0.839], ["O", 0.9157, 0.8753, 0.6623], ["O", 0.9028, 0.3352, 0.7655], ["Zn", 0.0435, 0.327, 0.79], ["O", 0.3208, 0.6434, 0.9611], ["O", 0.831, 0.1818, 0.9609], ["O", 0.7678, 0.2125, 0.7106], ["Zn", 0.7553, 0.7703, 0.6856], ["O", 0.4636, 0.7905, 0.711], ["Zn", 0.8733, 0.7537, 0.7378], ["O", 0.1853, 0.8504, 0.6116], ["Zn", 0.297, 0.2607, 0.8167], ["Zn", 0.6673, 0.6621, 0.627], ["Zn", 0.1597, 0.0287, 0.9417], ["O", 0.6329, 0.6598, 0.9218], ["Zn", 0.487, 0.3133, 0.6257], ["O", 0.6575, 0.3488, 0.7592], ["Zn", 0.2499, 0.3355, 0.7337], ["Zn", 0.9505, 0.0143, 0.8926], ["O", 0.6563, 0.0008, 0.7601], ["O", 0.3488, 0.6667, 0.6116], ["O", 0.6611, 0.0215, 0.6513], ["Zn", 0.3711, 0.1857, 0.678], ["Zn", 0.0879, 0.5341, 0.8913], ["O", 0.6595, 0.3175, 0.6103], ["O", 0.3759, 0.496, 0.7101], ["Ge", 0.3138, 0.0938, 0.7377], ["O", 0.5999, 0.2833, 0.853], ["Zn", 0.46, 0.9006, 0.7442], ["Zn", 0.08, 0.9432, 0.6868], ["O", 0.7651, 0.9514, 0.6964], ["O", 0.8661, 0.9138, 0.7556], ["O", 0.0167, 0.3778, 0.9205], ["Zn", 0.661, 0.4499, 0.8338], ["Zn", 0.5765, 0.9209, 0.6839], ["Zn", 0.0345, 0.4048, 0.7338], ["O", 0.8304, 0.6511, 0.6131], ["Zn", 0.0168, 0.7167, 0.9409], ["Zn", 0.5367, 0.5743, 0.8882], ["O", 0.157, 0.6482, 0.9247], ["O", 0.5545, 0.3491, 0.694], ["Zn", 0.0444, 0.0206, 0.7737], ["Zn", 0.862, 0.4976, 0.6323], ["Zn", 0.6722, 0.5201, 0.9432], ["Zn", 0.5068, 0.8464, 0.628], ["O", 0.4974, 0.4174, 0.8093], ["O", 0.1846, 0.9703, 0.7599], ["Ge", 0.6636, 0.1688, 0.6313], ["Zn", 0.5026, 0.6608, 0.9479], ["O", 0.7238, 0.604, 0.865], ["Zn", 0.436, 0.7934, 0.8653], ["Zn", 0.8465, 0.4702, 0.7765], ["Zn", 0.4858, 0.4782, 0.6801], ["Ge", 0.3353, 0.989, 0.633], ["O", 0.7567, 0.4645, 0.9115], ["Zn", 0.501, 0.165, 0.9489], ["O", 0.3718, 0.2681, 0.7498], ["O", 0.7855, 0.3157, 0.6535], ["O", 0.597, 0.6529, 0.6629], ["Zn", 0.3149, 0.8339, 0.9394], ["Zn", 0.6809, 0.282, 0.6873], ["Zn", 0.0039, 0.8179, 0.633], ["O", 0.9915, 0.1863, 0.6555], ["Zn", 0.1887, 0.6618, 0.6371], ["O", 0.1693, 0.3229, 0.611], ["Zn", 0.042, 0.6562, 0.6915], ["O", 0.8209, 0.9987, 0.9206], ["Zn", 0.3137, 0.6051, 0.7705], ["O", 0.8088, 0.1709, 0.6102], ["O", 0.5357, 0.6953, 0.8609], ["Zn", 0.27, 0.2315, 0.8821], ["O", 0.4978, 0.4872, 0.6117], ["O", 0.342, 0.5935, 0.8136], ["O", 0.8854, 0.9657, 0.8573], ["O", 0.6746, 0.8363, 0.613], ["O", 0.6696, 0.3393, 0.9615], ["O", 0.0153, 0.4898, 0.612], ["O", 0.9653, 0.5747, 0.8705], ["O", 0.5179, 0.6827, 0.7674], ["O", 0.3035, 0.7748, 0.7668], ["Zn", 0.8814, 0.7228, 0.801], ["Ge", 0.2268, 0.4803, 0.84], ["Zn", 0.6091, 0.4339, 0.7299], ["O", 0.6546, 0.8325, 0.9638], ["O", 0.3306, 0.1426, 0.6096], ["O", 0.4307, 0.3785, 0.9027], ["Zn", 0.7755, 0.9885, 0.7333], ["O", 0.3537, 0.8536, 0.6509], ["Ge", 0.3716, 0.0154, 0.8952], ["O", 0.2413, 0.9496, 0.9197], ["O", 0.4557, 0.0683, 0.7331], ["O", 0.0962, 0.1833, 0.7993], ["Zn", 0.1695, 0.3351, 0.6758], ["O", 0.8388, 0.6759, 0.9618], ["O", 0.9988, 0.007, 0.961], ["Zn", 0.8376, 0.3519, 0.9425], ["O", 0.4118, 0.8802, 0.8972], ["O", 0.7166, 0.7551, 0.8093], ["Zn", 0.9976, 0.0515, 0.828], ["Zn", 0.33, 0.4922, 0.6294], ["O", 0.0154, 0.6553, 0.6541], ["O", 0.3605, 0.1265, 0.8071], ["Zn", 0.8507, 0.9936, 0.6373], ["Ge", 0.8495, 0.6112, 0.8885], ["O", 0.3292, 0.3209, 0.6573], ["O", 0.5228, 0.1578, 0.9105], ["O", 0.3192, 0.0844, 0.8682], ["O", 0.4935, 0.4882, 0.9634], ["O", 0.4954, 0.1526, 0.6501], ["Zn", 0.1694, 0.1537, 0.6301], ["O", 0.4568, 0.923, 0.8353]]}, "structure_after_r2scan": {"lattice_angstrom": [[9.567, 5.524, 0.0], [-9.567, 5.524, 0.0], [0.0, 0.0, 48.918]], "sites_fractional": [["Ga", 0.0044, 0.499, 0.5742], ["Ga", 0.1699, 0.8357, 0.5738], ["Ga", 0.0003, 0.0, 0.5744], ["Ga", 0.1685, 0.3318, 0.5732], ["Ga", 0.3361, 0.6678, 0.5741], ["Ga", 0.3329, 0.1623, 0.5721], ["Ga", 0.4997, 0.4989, 0.5732], ["Ga", 0.67, 0.8361, 0.5747], ["Ga", 0.5012, 0.0026, 0.5715], ["Ga", 0.6676, 0.3319, 0.5725], ["Ga", 0.8348, 0.6642, 0.5745], ["Ga", 0.8302, 0.1666, 0.5725], ["N", 0.1689, 0.6678, 0.5611], ["N", 0.3338, 0.9981, 0.5592], ["N", 0.1672, 0.1648, 0.5602], ["N", 0.3344, 0.5005, 0.5604], ["N", 0.5031, 0.8348, 0.5608], ["N", 0.5003, 0.3327, 0.5603], ["N", 0.6685, 0.6673, 0.5614], ["N", 0.8345, 0.0011, 0.5607], ["N", 0.6665, 0.1673, 0.5589], ["N", 0.8363, 0.4992, 0.561], ["N", 0.0003, 0.8321, 0.5612], ["N", 0.001, 0.3317, 0.5604], ["Ga", 0.167, 0.6669, 0.521], ["Ga", 0.3331, 0.9995, 0.5198], ["Ga", 0.1663, 0.1663, 0.5205], ["Ga", 0.3334, 0.5001, 0.5206], ["Ga", 0.5006, 0.8331, 0.5207], ["Ga", 0.5, 0.3334, 0.5204], ["Ga", 0.6673, 0.6671, 0.521], ["Ga", 0.8335, 1.0, 0.5208], ["Ga", 0.6668, 0.1669, 0.5197], ["Ga", 0.8342, 0.5003, 0.5208], ["Ga", 1.0, 0.8332, 0.521], ["Ga", 0.0002, 0.3333, 0.5206], ["N", 0.0, 0.5, 0.5074], ["N", 0.1667, 0.8333, 0.5074], ["N", 0.0, 0.0, 0.5074], ["N", 0.1667, 0.3333, 0.5074], ["N", 0.3333, 0.6667, 0.5074], ["N", 0.3333, 0.1667, 0.5074], ["N", 0.5, 0.5, 0.5074], ["N", 0.6667, 0.8333, 0.5074], ["N", 0.5, 0.0, 0.5074], ["N", 0.6667, 0.3333, 0.5074], ["N", 0.8333, 0.6667, 0.5074], ["N", 0.8333, 0.1667, 0.5074], ["Ga", 0.0, 0.5, 0.4674], ["Ga", 0.1667, 0.8333, 0.4674], ["Ga", 0.0, 0.0, 0.4674], ["Ga", 0.1667, 0.3333, 0.4674], ["Ga", 0.3333, 0.6667, 0.4674], ["Ga", 0.3333, 0.1667, 0.4674], ["Ga", 0.5, 0.5, 0.4674], ["Ga", 0.6667, 0.8333, 0.4674], ["Ga", 0.5, 0.0, 0.4674], ["Ga", 0.6667, 0.3333, 0.4674], ["Ga", 0.8333, 0.6667, 0.4674], ["Ga", 0.8333, 0.1667, 0.4674], ["N", 0.1667, 0.6667, 0.4543], ["N", 0.3333, 1.0, 0.4543], ["N", 0.1667, 0.1667, 0.4543], ["N", 0.3333, 0.5, 0.4543], ["N", 0.5, 0.8333, 0.4543], ["N", 0.5, 0.3333, 0.4543], ["N", 0.6667, 0.6667, 0.4543], ["N", 0.8333, 1.0, 0.4543], ["N", 0.6667, 0.1667, 0.4543], ["N", 0.8333, 0.5, 0.4543], ["N", 0.0, 0.8333, 0.4543], ["N", 1.0, 0.3333, 0.4543], ["Ga", 0.1667, 0.6667, 0.4143], ["Ga", 0.3333, 1.0, 0.4143], ["Ga", 0.1667, 0.1667, 0.4143], ["Ga", 0.3333, 0.5, 0.4143], ["Ga", 0.5, 0.8333, 0.4143], ["Ga", 0.5, 0.3333, 0.4143], ["Ga", 0.6667, 0.6667, 0.4143], ["Ga", 0.8333, 1.0, 0.4143], ["Ga", 0.6667, 0.1667, 0.4143], ["Ga", 0.8333, 0.5, 0.4143], ["Ga", 0.0, 0.8333, 0.4143], ["Ga", 1.0, 0.3333, 0.4143], ["N", 0.0, 0.5, 0.4012], ["N", 0.1667, 0.8333, 0.4012], ["N", 0.0, 0.0, 0.4012], ["N", 0.1667, 0.3333, 0.4012], ["N", 0.3333, 0.6667, 0.4012], ["N", 0.3333, 0.1667, 0.4012], ["N", 0.5, 0.5, 0.4012], ["N", 0.6667, 0.8333, 0.4012], ["N", 0.5, 0.0, 0.4012], ["N", 0.6667, 0.3333, 0.4012], ["N", 0.8333, 0.6667, 0.4012], ["N", 0.8333, 0.1667, 0.4012], ["Ga", 0.0, 0.5, 0.3612], ["Ga", 0.1667, 0.8333, 0.3612], ["Ga", 0.0, 0.0, 0.3612], ["Ga", 0.1667, 0.3333, 0.3612], ["Ga", 0.3333, 0.6667, 0.3612], ["Ga", 0.3333, 0.1667, 0.3612], ["Ga", 0.5, 0.5, 0.3612], ["Ga", 0.6667, 0.8333, 0.3612], ["Ga", 0.5, 0.0, 0.3612], ["Ga", 0.6667, 0.3333, 0.3612], ["Ga", 0.8333, 0.6667, 0.3612], ["Ga", 0.8333, 0.1667, 0.3612], ["N", 0.1667, 0.6667, 0.3481], ["N", 0.3333, 1.0, 0.3481], ["N", 0.1667, 0.1667, 0.3481], ["N", 0.3333, 0.5, 0.3481], ["N", 0.5, 0.8333, 0.3481], ["N", 0.5, 0.3333, 0.3481], ["N", 0.6667, 0.6667, 0.3481], ["N", 0.8333, 1.0, 0.3481], ["N", 0.6667, 0.1667, 0.3481], ["N", 0.8333, 0.5, 0.3481], ["N", 0.0, 0.8333, 0.3481], ["N", 1.0, 0.3333, 0.3481], ["H", 0.3333, 1.0, 0.3273], ["H", 0.1667, 0.1667, 0.3273], ["H", 0.3333, 0.5, 0.3273], ["H", 0.5, 0.8333, 0.3273], ["H", 0.6667, 0.6667, 0.3273], ["H", 0.6667, 0.1667, 0.3273], ["H", 0.8333, 0.5, 0.3273], ["H", 0.0, 0.8333, 0.3273], ["H", 1.0, 0.3333, 0.3273], ["Ga", 0.9983, 0.5022, 0.0031], ["Ga", 0.1649, 0.834, 0.0012], ["Ga", 0.9981, 0.0007, 0.9984], ["Ga", 0.1666, 0.3371, 0.9991], ["Ga", 0.3305, 0.6651, 0.0004], ["Ga", 0.3313, 0.169, 0.9995], ["Ga", 0.4987, 0.4983, 0.0012], ["Ga", 0.6659, 0.8348, 0.0011], ["Ga", 0.4976, 0.9976, 0.9989], ["Ga", 0.6666, 0.3354, 0.9999], ["Ga", 0.8341, 0.6705, 0.9996], ["Ga", 0.8324, 0.1703, 0.9991], ["N", 0.1675, 0.6676, 0.0142], ["N", 0.3344, 0.0035, 0.0126], ["N", 0.1651, 0.1698, 0.012], ["N", 0.332, 0.4999, 0.0133], ["N", 0.496, 0.8322, 0.013], ["N", 0.4993, 0.3322, 0.0134], ["N", 0.6658, 0.6671, 0.0132], ["N", 0.8333, 0.0036, 0.0126], ["N", 0.6642, 0.1663, 0.0124], ["N", 0.8309, 0.502, 0.0135], ["N", 0.9987, 0.8365, 0.0134], ["N", 1.0, 0.3335, 0.0132], ["Ga", 0.1675, 0.6672, 0.0536], ["Ga", 0.3342, 0.001, 0.0527], ["Ga", 0.1663, 0.167, 0.0524], ["Ga", 0.3328, 0.4998, 0.0531], ["Ga", 0.4993, 0.8334, 0.053], ["Ga", 0.4999, 0.3328, 0.0531], ["Ga", 0.667, 0.6668, 0.053], ["Ga", 0.834, 0.001, 0.0526], ["Ga", 0.6663, 0.1664, 0.0525], ["Ga", 0.8323, 0.5004, 0.0533], ["Ga", 0.9995, 0.8339, 0.0529], ["Ga", 0.0001, 0.3324, 0.0531], ["N", 0.0, 0.5, 0.0662], ["N", 0.1667, 0.8333, 0.0662], ["N", 0.0, 0.0, 0.0662], ["N", 0.1667, 0.3333, 0.0662], ["N", 0.3333, 0.6667, 0.0662], ["N", 0.3333, 0.1667, 0.0662], ["N", 0.5, 0.5, 0.0662], ["N", 0.6667, 0.8333, 0.0662], ["N", 0.5, 0.0, 0.0662], ["N", 0.6667, 0.3333, 0.0662], ["N", 0.8333, 0.6667, 0.0662], ["N", 0.8333, 0.1667, 0.0662], ["Ga", 0.0, 0.5, 0.1062], ["Ga", 0.1667, 0.8333, 0.1062], ["Ga", 0.0, 0.0, 0.1062], ["Ga", 0.1667, 0.3333, 0.1062], ["Ga", 0.3333, 0.6667, 0.1062], ["Ga", 0.3333, 0.1667, 0.1062], ["Ga", 0.5, 0.5, 0.1062], ["Ga", 0.6667, 0.8333, 0.1062], ["Ga", 0.5, 0.0, 0.1062], ["Ga", 0.6667, 0.3333, 0.1062], ["Ga", 0.8333, 0.6667, 0.1062], ["Ga", 0.8333, 0.1667, 0.1062], ["N", 0.1667, 0.6667, 0.1193], ["N", 0.3333, 1.0, 0.1193], ["N", 0.1667, 0.1667, 0.1193], ["N", 0.3333, 0.5, 0.1193], ["N", 0.5, 0.8333, 0.1193], ["N", 0.5, 0.3333, 0.1193], ["N", 0.6667, 0.6667, 0.1193], ["N", 0.8333, 1.0, 0.1193], ["N", 0.6667, 0.1667, 0.1193], ["N", 0.8333, 0.5, 0.1193], ["N", 0.0, 0.8333, 0.1193], ["N", 1.0, 0.3333, 0.1193], ["Ga", 0.1667, 0.6667, 0.1593], ["Ga", 0.3333, 1.0, 0.1593], ["Ga", 0.1667, 0.1667, 0.1593], ["Ga", 0.3333, 0.5, 0.1593], ["Ga", 0.5, 0.8333, 0.1593], ["Ga", 0.5, 0.3333, 0.1593], ["Ga", 0.6667, 0.6667, 0.1593], ["Ga", 0.8333, 1.0, 0.1593], ["Ga", 0.6667, 0.1667, 0.1593], ["Ga", 0.8333, 0.5, 0.1593], ["Ga", 0.0, 0.8333, 0.1593], ["Ga", 1.0, 0.3333, 0.1593], ["N", 0.0, 0.5, 0.1724], ["N", 0.1667, 0.8333, 0.1724], ["N", 0.0, 0.0, 0.1724], ["N", 0.1667, 0.3333, 0.1724], ["N", 0.3333, 0.6667, 0.1724], ["N", 0.3333, 0.1667, 0.1724], ["N", 0.5, 0.5, 0.1724], ["N", 0.6667, 0.8333, 0.1724], ["N", 0.5, 0.0, 0.1724], ["N", 0.6667, 0.3333, 0.1724], ["N", 0.8333, 0.6667, 0.1724], ["N", 0.8333, 0.1667, 0.1724], ["Ga", 0.0, 0.5, 0.2124], ["Ga", 0.1667, 0.8333, 0.2124], ["Ga", 0.0, 0.0, 0.2124], ["Ga", 0.1667, 0.3333, 0.2124], ["Ga", 0.3333, 0.6667, 0.2124], ["Ga", 0.3333, 0.1667, 0.2124], ["Ga", 0.5, 0.5, 0.2124], ["Ga", 0.6667, 0.8333, 0.2124], ["Ga", 0.5, 0.0, 0.2124], ["Ga", 0.6667, 0.3333, 0.2124], ["Ga", 0.8333, 0.6667, 0.2124], ["Ga", 0.8333, 0.1667, 0.2124], ["N", 0.1667, 0.6667, 0.2255], ["N", 0.3333, 1.0, 0.2255], ["N", 0.1667, 0.1667, 0.2255], ["N", 0.3333, 0.5, 0.2255], ["N", 0.5, 0.8333, 0.2255], ["N", 0.5, 0.3333, 0.2255], ["N", 0.6667, 0.6667, 0.2255], ["N", 0.8333, 1.0, 0.2255], ["N", 0.6667, 0.1667, 0.2255], ["N", 0.8333, 0.5, 0.2255], ["N", 0.0, 0.8333, 0.2255], ["N", 1.0, 0.3333, 0.2255], ["H", 0.3333, 1.0, 0.2463], ["H", 0.1667, 0.1667, 0.2463], ["H", 0.3333, 0.5, 0.2463], ["H", 0.5, 0.8333, 0.2463], ["H", 0.6667, 0.6667, 0.2463], ["H", 0.6667, 0.1667, 0.2463], ["H", 0.8333, 0.5, 0.2463], ["H", 0.0, 0.8333, 0.2463], ["H", 1.0, 0.3333, 0.2463], ["Zn", 0.3051, 0.6378, 0.6963], ["Zn", 0.8941, 0.1648, 0.6895], ["O", 0.4987, 0.992, 0.96], ["O", 0.1218, 0.154, 0.9098], ["O", 0.1358, 0.614, 0.718], ["O", 0.9992, 0.5017, 0.9654], ["Zn", 0.3356, 0.7906, 0.8099], ["O", 0.691, 0.6398, 0.7202], ["O", 0.1893, 0.4286, 0.7607], ["Ge", 0.139, 0.5059, 0.9459], ["O", 0.2461, 0.3358, 0.8477], ["O", 0.1698, 0.3597, 0.9595], ["O", 0.0278, 0.8021, 0.7125], ["O", 0.9306, 0.7604, 0.9094], ["Zn", 0.8096, 0.8296, 0.9376], ["O", 0.5045, 0.0214, 0.6097], ["Zn", 0.9873, 0.1801, 0.9383], ["Zn", 0.9949, 0.3181, 0.6273], ["O", 0.0622, 0.4294, 0.8238], ["O", 0.9383, 0.6701, 0.7642], ["Zn", 0.5342, 0.6726, 0.7281], ["Zn", 0.6773, 0.0048, 0.9447], ["O", 0.1487, 0.7506, 0.8154], ["Zn", 0.4951, 0.2853, 0.782], ["O", 0.3337, 0.1811, 0.961], ["O", 0.8318, 0.5356, 0.8123], ["O", 0.2452, 0.5857, 0.8675], ["O", 0.2268, 0.1115, 0.7076], ["Zn", 0.706, 0.2013, 0.7476], ["Zn", 0.0087, 0.5796, 0.8311], ["Zn", 0.5259, 0.6025, 0.8046], ["O", 0.0009, 0.0005, 0.6119], ["O", 0.235, 0.5373, 0.6613], ["Zn", 0.1309, 0.7566, 0.7501], ["Zn", 0.725, 0.7922, 0.8498], ["O", 0.2172, 0.0238, 0.655], ["Zn", 0.5847, 0.3296, 0.8898], ["Zn", 0.205, 0.9385, 0.8065], ["O", 0.1671, 0.8298, 0.9647], ["O", 0.0711, 0.29, 0.7105], ["Zn", 0.6905, 0.8612, 0.7806], ["Zn", 0.3464, 0.3441, 0.9403], ["O", 0.0205, 0.9171, 0.8087], ["Zn", 0.4668, 0.1065, 0.839], ["O", 0.9143, 0.878, 0.661], ["O", 0.9034, 0.3397, 0.7627], ["Zn", 0.0421, 0.3312, 0.7888], ["O", 0.3193, 0.6431, 0.9612], ["O", 0.8294, 0.185, 0.961], ["O", 0.727, 0.1675, 0.7073], ["Zn", 0.7576, 0.7735, 0.6855], ["O", 0.476, 0.8061, 0.7112], ["Zn", 0.8736, 0.757, 0.7379], ["O", 0.185, 0.8556, 0.6117], ["Zn", 0.2965, 0.2643, 0.8158], ["Zn", 0.6686, 0.6654, 0.6268], ["Zn", 0.1555, 0.0365, 0.94], ["O", 0.632, 0.6616, 0.9219], ["Zn", 0.4878, 0.3183, 0.6261], ["O", 0.6573, 0.3492, 0.7582], ["Zn", 0.2524, 0.3426, 0.7332], ["Zn", 0.9457, 0.0312, 0.8915], ["O", 0.6579, 0.0059, 0.7609], ["O", 0.35, 0.6715, 0.6118], ["O", 0.6638, 0.0235, 0.6512], ["Zn", 0.3666, 0.1899, 0.6782], ["Zn", 0.0875, 0.5343, 0.8909], ["O", 0.6592, 0.3192, 0.6106], ["O", 0.3777, 0.5059, 0.7101], ["Ge", 0.3094, 0.0976, 0.7376], ["O", 0.5997, 0.2867, 0.8529], ["Zn", 0.4611, 0.907, 0.7448], ["Zn", 0.077, 0.9503, 0.6862], ["O", 0.782, 0.9562, 0.698], ["O", 0.8656, 0.9142, 0.7569], ["O", 0.0153, 0.3786, 0.9204], ["Zn", 0.6619, 0.4531, 0.8335], ["Zn", 0.6024, 0.9622, 0.6884], ["Zn", 0.0489, 0.4257, 0.7337], ["O", 0.831, 0.6527, 0.613], ["Zn", 0.0144, 0.718, 0.9413], ["Zn", 0.5365, 0.5781, 0.8881], ["O", 0.1572, 0.6482, 0.9242], ["O", 0.5496, 0.3498, 0.6941], ["Zn", 0.0454, 0.0221, 0.7741], ["Zn", 0.8626, 0.4997, 0.6327], ["Zn", 0.6706, 0.522, 0.9433], ["Zn", 0.5077, 0.8499, 0.6296], ["O", 0.4977, 0.419, 0.8088], ["O", 0.1831, 0.9721, 0.7598], ["Ge", 0.6649, 0.1714, 0.6311], ["Zn", 0.5022, 0.6636, 0.9481], ["O", 0.7231, 0.6051, 0.8652], ["Zn", 0.4329, 0.796, 0.8652], ["Zn", 0.8458, 0.4732, 0.7754], ["Zn", 0.4853, 0.4829, 0.6802], ["Ge", 0.3359, 0.9933, 0.6332], ["O", 0.7567, 0.4644, 0.9117], ["Zn", 0.4976, 0.1658, 0.9488], ["O", 0.3707, 0.2724, 0.7499], ["O", 0.7863, 0.3179, 0.6538], ["O", 0.6, 0.655, 0.6628], ["Zn", 0.3116, 0.8352, 0.9387], ["Zn", 0.6642, 0.2703, 0.6857], ["Zn", 0.0028, 0.8193, 0.6325], ["O", 0.9977, 0.1925, 0.6553], ["Zn", 0.1902, 0.667, 0.6369], ["O", 0.1716, 0.3281, 0.611], ["Zn", 0.047, 0.6681, 0.6911], ["O", 0.8189, 0.0027, 0.9205], ["Zn", 0.3195, 0.6113, 0.7707], ["O", 0.8098, 0.1742, 0.6101], ["O", 0.5372, 0.7026, 0.8618], ["Zn", 0.2698, 0.2371, 0.8814], ["O", 0.4989, 0.4911, 0.6116], ["O", 0.3459, 0.5981, 0.8134], ["O", 0.8805, 0.9748, 0.8566], ["O", 0.6743, 0.8389, 0.613], ["O", 0.6663, 0.3405, 0.9616], ["O", 0.0156, 0.4924, 0.612], ["O", 0.9637, 0.5745, 0.8703], ["O", 0.5221, 0.6869, 0.7671], ["O", 0.3063, 0.7799, 0.7677], ["Zn", 0.8849, 0.7266, 0.8011], ["Ge", 0.2275, 0.4837, 0.8392], ["Zn", 0.6064, 0.4368, 0.7297], ["O", 0.655, 0.8354, 0.9637], ["O", 0.3324, 0.1468, 0.61], ["O", 0.4291, 0.3823, 0.9026], ["Zn", 0.7807, 0.9945, 0.7346], ["O", 0.3512, 0.8572, 0.651], ["Ge", 0.3681, 0.019, 0.895], ["O", 0.2395, 0.9551, 0.9198], ["O", 0.4491, 0.0696, 0.7326], ["O", 0.0943, 0.187, 0.7984], ["Zn", 0.1713, 0.3473, 0.6756], ["O", 0.8367, 0.6765, 0.9619], ["O", 0.9966, 0.0085, 0.9608], ["Zn", 0.8346, 0.3561, 0.9421], ["O", 0.4074, 0.8835, 0.8969], ["O", 0.7182, 0.7574, 0.8096], ["Zn", 0.9948, 0.0573, 0.8275], ["Zn", 0.3326, 0.4981, 0.6294], ["O", 0.0161, 0.6587, 0.6538], ["O", 0.3609, 0.1303, 0.8069], ["Zn", 0.8481, 0.9943, 0.637], ["Ge", 0.8492, 0.6115, 0.8886], ["O", 0.3307, 0.3283, 0.6571], ["O", 0.5194, 0.161, 0.9103], ["O", 0.3166, 0.0883, 0.8678], ["O", 0.4926, 0.4905, 0.9635], ["O", 0.4979, 0.1558, 0.6508], ["Zn", 0.168, 0.1581, 0.6302], ["O", 0.4561, 0.9271, 0.8352]]}, "definitions": "The barrier for holes is the channel's valence edge less the insulator's, and that for electrons is the insulator's conduction edge less the channel's. By our own rule, the glass's valence edge passes over one filled level for every 20 anions, which in oxides usually puts it 0.2 to 0.7 eV under the highest, and with nitrogen can put it further. Its conduction edge passes over up to as many empty levels that are spread over fewer than ten atoms.", "run_times": ["r²SCAN and HSE06 on the channel's crystal (4 atoms): 11 s on 16 vCPUs (Intel Xeon).", "melt, quench and vibrations of the glass with PET-MAD, 6 runs (137 atoms): 3,555 to 3,923 s each on 4 vCPUs (AMD EPYC).", "r²SCAN relaxation of the glass in the DFT code, 6 runs (137 atoms): 162 to 1,329 s each on 16 vCPUs (AMD EPYC, Intel Xeon).", "levels of the glass in the DFT code, once with HSE06 and twice with dielectric-dependent PBE0, 6 runs (137 atoms): 705 to 1,399 s each on 16 vCPUs (AMD EPYC, Intel Xeon).", "melt and quench of the insulator on the channel with PET-MAD, 10 runs (322 atoms): 790 to 1,720 s each on 16 vCPUs (AMD EPYC, Intel Xeon).", "r²SCAN relaxation of the stack in the DFT code, 10 runs (412 atoms): 434 to 1,582 s each on 16 vCPUs (Intel Xeon)."]}